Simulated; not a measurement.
{"step": "H2O* → OH* + H*", "covered_by": "F*, 12 in the cell, or 11.9 a nm²", "face": "Rh(111)", "about": "Part of a network of reactions for the thermal atomic layer deposition of Rh on itself. The slab was cut from the crystal at rev-vdW-DF2's lattice (a = 3.811 Å), and is 6.6 Å thick, with its lowest 50% of atoms held. In rev-vdW-DF2's tests of this slab with Cl, CO and an adatom, a finer k-mesh than the energies' moved an energy of adsorption by up to 0.01 eV (0.6%), a wider cell (where the site was the same) by 0.04 eV (2.1%), and more held layers by 0.06 eV (3.0%), where the percentages are of those energies' mean size. The clean slab has no moment in rev-vdW-DF2, but r²SCAN+rVV10 has a magnetic state that is 3 meV an atom lower, which isn't used.", "method": "Plane-wave PAW DFT in our DFT code. rev-vdW-DF2 made the structures and vibrations, from starts that learned potentials proposed, and r²SCAN+rVV10, optB88-vdW and RPBE are single points on those structures. optB88-vdW is close kin to rev-vdW-DF2, so their agreement shows little. RPBE has no dispersion, so it binds large fragments too weakly, to the slab and to each other. A star marks what is adsorbed. Energies are electronic, with no zero-point energy unless they say so. PET-MAD ran with D3 dispersion. The slab is Rh64, with its lowest 32 atoms held, in a cell of 1.01 nm² by 22.5 Å, with a dipole correction. Its k-mesh is 2×2 shifted for structures and 3×3 shifted for energies, which are extrapolated from a Gaussian smearing of 0.2 eV. Each energy had a search for lower electronic states. rev-vdW-DF2's also tested for a magnet, and the other methods have spin only where it found one. In a bond or a structure the slab's atoms are marked (s) and the layer's (l), and z is from the slab's highest atom under the layer alone. Atoms count as bonded within 1.22 times the sum of their covalent radii plus 0.1 Å, and hollows of different stacking aren't told apart. Wavenumbers are with the slab held still, so by the reduced mass the stretch of a bond to one of its atoms is too low, by up to about half where that atom is much the lighter. The layer is held still too, so the stretch of a heavy atom's bond to one of its light atoms can be several times too low. The layer's copies are spectators, and whatever the equation names is added to them. Every structure has that same count, which stay whole on the slab but are arranged anew, and its energy is taken against the layer alone, as its own search arranged it, which needn't be the lowest way. What is added can squeeze the spectators into the rest of a small cell, which can cost more than on a wide face at this coverage. Only a metal atom that is added, bare or in a complex, may bond to spectators, and not if one of its ligands is their like. Any other bond to one counts as another species, and so as another step. Whether such a layer would form, or last at a process's temperature, isn't tested here. Each reactant and product is at its lowest found, in a cell of its own with the whole layer.", "the_layer_alone_in_rev-vdW-DF2": {"copies_by_their_bonds": {"F to 2 Rh": 6, "F to 1 Rh": 4, "F to 3 Rh": 2}}, "search": "The learned potential PET-MAD began 18 scans and 40 guesses with the bonds half made, tried tops in 80 further arrangements of the spectators, and refined the lowest. DFT tried 3 of its lowest paths, and a lower one may exist. Moves between sites, of the spectators too, are taken to be faster than the step.", "known_errors": ["Against 15 barriers of small molecules on Ru, Rh, Ir and NiAl, derived from measurements (three are those of functionals that match molecular beams, one of them RPBE), the mean absolute error was 0.41 eV (46% of the mean size) in rev-vdW-DF2, 0.50 (55%) in r²SCAN+rVV10, 0.35 (39%) in optB88-vdW and 0.16 (18%) in RPBE. On average rev-vdW-DF2 put the 7 from the gas 0.56 eV (77%) too low, the 5 splittings on the surface 0.29 eV (31%) too low and the 3 recombinations 0.28 eV (22%) too high. In rev-vdW-DF2, 29 differences between them of over 0.2 eV (0.87 on average) were 58% off, and 86% had the right sign. So rev-vdW-DF2 missed our pass mark (0.2 eV and 25%, with differences under 50% off and 85% right in sign). RPBE met it. Trends between faces are barely tested. No measured case had a halogen, a precursor or a large ligand, or was on Mo or a silicide.", "That check is of clean faces. Among spectators only two values were checked, water's binding among O on Ru and CO's barrier to burning among O on Rh (with 0.44 of a layer, against the measured 0.5), and the mean absolute error was 0.18 eV (20% of the mean size) in rev-vdW-DF2, 0.33 (37%) in r²SCAN+rVV10, 0.18 (21%) in optB88-vdW and 0.27 (30%) in RPBE. These are too few for a pass.", "A lower arrangement may exist. A fragment that is no step's reactant has seldom had such a start.", "Of 161 random states and tops on covered faces, a search twice as long from another seed found one lower by over 0.1 eV for 29 (18%), by 1.12 eV at most, and only a higher one for 25. It found one for 1 of the 2 that had none.", "In 14 random cases with no spin in the narrower cells, VASP's r²SCAN+rVV10 gave the saddles' heights over their two ends within 0.008 eV of this program's on average (1.0% of their mean size), and 0.04 eV at worst."], "outcome": "The top is a saddle that was converged on DFT's forces, with a negative curvature along its mode. DFT relaxations from its two sides gave the structures before and after it. Those could stop at 0.05 eV/Å, so either may be a shelf and no true minimum.", "top_above_the_reactants_eV": {"covered": {"rev-vdW-DF2": 2.52, "r²SCAN+rVV10": 2.66, "optB88-vdW": 2.59, "RPBE": 2.57, "range": "0.14 eV, 5% of their mean size (0.14 eV without RPBE)"}, "clean": {"rev-vdW-DF2": 0.92, "r²SCAN+rVV10": 0.97, "optB88-vdW": 0.95, "RPBE": 1.01}}, "top_above_the_free_molecule_eV": {"covered": {"rev-vdW-DF2": 1.02, "r²SCAN+rVV10": 0.96, "optB88-vdW": 1.07, "RPBE": 1.81, "range": "0.85 eV, 70% of their mean size (0.11 eV without RPBE)", "signs": "agree"}, "clean": {"rev-vdW-DF2": 0.41, "r²SCAN+rVV10": 0.32, "optB88-vdW": 0.44, "RPBE": 0.93}}, "top_above_the_products_eV": {"covered": {"rev-vdW-DF2": 0.56, "r²SCAN+rVV10": 0.6, "optB88-vdW": 0.54, "RPBE": 0.45, "range": "0.15 eV, 28% of their mean size (0.06 eV without RPBE)"}, "clean": {"rev-vdW-DF2": 0.95, "r²SCAN+rVV10": 1.14, "optB88-vdW": 0.94, "RPBE": 0.77}}, "reaction_energy_eV": {"covered": {"rev-vdW-DF2": 1.96, "r²SCAN+rVV10": 2.05, "optB88-vdW": 2.04, "RPBE": 2.12, "range": "0.16 eV, 8% of their mean size (0.09 eV without RPBE)", "signs": "agree"}, "clean": {"rev-vdW-DF2": -0.03, "r²SCAN+rVV10": -0.17, "optB88-vdW": 0.01, "RPBE": 0.24}}, "rise_of_the_top_from_the_clean_face_eV": {"rev-vdW-DF2": 0.6, "r²SCAN+rVV10": 0.64, "optB88-vdW": 0.64, "RPBE": 0.88, "range": "0.28 eV, 41% of their mean size (0.04 eV without RPBE)", "signs": "agree"}, "rates": {"about": "By transition-state theory, at kT/h over the highest in free energy of the top and the two sides, with no tunnelling, diffusion or count of equivalent paths. Where two fragments meet, a constant is per site, and is to be multiplied by both coverages. The adsorbate's atoms vibrate harmonically on a rigid slab, with imaginary modes and those under 50 cm⁻¹ raised to that, which understates the entropy of what is loosely bound. They leave out the layer's own vibrations and the entropy of its arrangements.", "°C": [200, 300, 400], "forward": {"rev-vdW-DF2_zero_point_change_to_the_top_eV": -0.22, "rev-vdW-DF2_prefactor_over_the_top_at_300_°C_per_s": "1.3e+13", "log10_rate_constant_per_s": {"rev-vdW-DF2": [-11.5, -7.2, -4.1], "r²SCAN+rVV10": [-13.0, -8.3, -5.1], "optB88-vdW": [-12.2, -7.7, -4.6], "RPBE": [-12.1, -7.6, -4.5], "range": [1.5, 1.1, 1.0], "range_without_RPBE": [1.5, 1.1, 1.0]}}, "backward": {"rev-vdW-DF2_zero_point_change_to_the_top_eV": -0.08, "rev-vdW-DF2_prefactor_over_the_top_at_300_°C_per_s": "2.5e+13", "log10_rate_constant_per_s": {"rev-vdW-DF2": [8.2, 9.2, 9.9], "r²SCAN+rVV10": [7.7, 8.8, 9.6], "optB88-vdW": [8.3, 9.3, 10.0], "RPBE": [9.3, 10.1, 10.7], "range": [1.6, 1.3, 1.1], "range_without_RPBE": [0.6, 0.5, 0.4]}}, "from_the_gas": {"about": "Of an ideal gas that is trapped at every collision, and then either leaves or takes this step, on 15 sites a nm². It assumes a free way to where the path begins, which may be a ready hole in the layer, so the real chance may be orders of magnitude lower.", "collisions_per_site_and_s_at_10_Pa": [19000.0, 17000.0, 16000.0], "log10_chance_per_collision_if_the_way_in_is_free": {"rev-vdW-DF2": [-13.0, -11.3, -10.0], "r²SCAN+rVV10": [-12.4, -10.8, -9.6], "optB88-vdW": [-13.6, -11.7, -10.4], "RPBE": [-21.4, -18.2, -15.9], "range": [9.0, 7.4, 6.3], "range_without_RPBE": [1.2, 0.9, 0.8]}}}, "in_rev-vdW-DF2": {"apart": {"H2O*": "O to 1 Rh", "H*": "H to 3 Rh", "OH*": "O to 2 Rh"}, "along_the_path": {"before": {"eV_against_the_top_on_the_structures_mesh": -2.49, "parting_O1–H2_Å": 1.01, "bonded": "O to 1 Rh"}, "top": {"eV_against_the_top_on_the_structures_mesh": 0.0, "parting_O1–H2_Å": 1.69, "bonded": "O to 1 Rh; H to 3 Rh"}, "after": {"eV_against_the_top_on_the_structures_mesh": -0.1, "parting_O1–H2_Å": 2.21, "bonded": "O to 1 Rh; H to 3 Rh"}}, "at_the_top": {"bonds_to_the_slab_Å": {"O1–Rh(s)": [1.95], "H2–Rh(s)": [1.82, 1.83, 1.99]}, "own_bonds_Å": {"O1–H3": 1.0}, "bader_charge_e": -0.08, "bader_charges_e": {"O1": -0.81, "H2": 0.12, "H3": 0.61}, "work_function_eV": {"the_layer_alone": 8.14, "with_it": 8.1}, "wavenumbers_cm-1": "768i 210 211 488 529 649 993 1067 3290", "to_the_nearest_spectators_Å": ["H3–F(l) 1.81", "H2–F(l) 2.14", "H2–F(l) 2.18"], "structure_Å": "O1 0.00 0.00 1.94; H2 1.17 -0.82 1.04; H3 0.51 0.80 2.25; Rh(s) -0.06 0.02 -0.01; Rh(s) 1.32 -2.34 0.03; Rh(s) 2.66 -0.02 0.00; F(l) 1.21 2.43 1.88; F(l) 1.31 -2.78 1.90; F(l) 2.91 0.17 1.90"}}, "run_times": ["a search for a fragment's layers with the learned potential PET-MAD (88 atoms): 1,709 s on 16 vCPUs (AMD EPYC).", "anneals by molecular dynamics, and relaxations with a learned potential, and not DFT (76 atoms): 104 s on one shared H100.", "relaxations with a learned potential, and not DFT (76 atoms): 2 s on one shared H100.", "rev-vdW-DF2 relaxation of a slab in our DFT code, 4 runs (76 atoms): 58 to 104 s each on 16 vCPUs (AMD EPYC).", "rev-vdW-DF2 single point on a slab in our DFT code, with a search for lower electronic states, 3 runs (76 to 79 atoms): 21 to 385 s each on 16 vCPUs (AMD EPYC, Intel Xeon).", "a search for a fragment's poses with the learned potential PET-MAD (67 atoms): 63 s on 16 vCPUs (AMD EPYC).", "a search for a step's saddles with the learned potential PET-MAD, 2 runs (67 to 79 atoms): 324 to 1,596 s each on 16 vCPUs (AMD EPYC, Intel Xeon).", "a search for a fragment's poses among spectators with the learned potential PET-MAD (79 atoms): 462 s on 16 vCPUs (Intel Xeon).", "rev-vdW-DF2 search for a saddle and its ends in our DFT code, with the learned potential PET-MAD choosing the steps (79 atoms): 1,379 s on 16 vCPUs (Intel Xeon).", "r²SCAN+rVV10 single point on a slab in our DFT code, with a search for lower electronic states, 2 runs (76 to 79 atoms): 120 to 359 s each on 16 vCPUs (AMD EPYC, Intel Xeon).", "optB88-vdW single point on a slab in our DFT code, with a search for lower electronic states, 2 runs (76 to 79 atoms): 36 to 104 s each on 16 vCPUs (AMD EPYC, Intel Xeon).", "RPBE single point on a slab in our DFT code, with a search for lower electronic states, 2 runs (76 to 79 atoms): 35 to 39 s each on 16 vCPUs (AMD EPYC, Intel Xeon).", "rev-vdW-DF2 force constants of an adsorbate by finite differences in our DFT code (79 atoms): 504 s on 16 vCPUs (Intel Xeon)."]}